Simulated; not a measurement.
{"formula": "Sc6TiS8", "space_group": "Fm-3m", "property": "relaxed structure and formation energy", "method": {"name": "r²SCAN", "program": "dft", "known_error": "On compounds other than oxides and halides in our tests, it missed measured formation enthalpies by 0.06 eV per atom and volumes by 1.6% on average. Its competing phases and elements may have used any of our builds. Put on one zero, their energies agreed within 0.13 meV per atom in nine of ten, but about one magnetic run in fifty ended in another state."}, "notes": ["A learned potential took the relaxation's first steps, and DFT finished it. No distortion of lower symmetry was looked for, except any that an order of spins or orbitals brings, so the crystal may be unstable against one.", "The hull is built from a list of measured and predicted phases of these elements, in the same method. Most of those were relaxed by a learned potential and then loosely by DFT, which in a few left the potential's cell as it was.", "In our tests the cohesive energies of 22 transition metals missed by 0.4 eV per atom on average, and a compound carries its elements' errors in proportion.", "The states at the Fermi level are averaged over about 0.1 eV.", "A label such as S1 counts that element's sites, in the structure's order.", "The formation energy is relative to hcp Sc (ferromagnetic in r²SCAN, unlike the real metal; the moments lower that metal by about 40 meV per Sc atom), ω-Ti (lower in r²SCAN than its usual form) and orthorhombic S₈.", "Our list of phases has no other structure of this formula, so none was compared.", "Without a U, r²SCAN can turn an insulating sulfide or selenide with moments into a metal, as r²SCAN did GaV₄S₈ in our tests, though most such metals had no gap in HSE06 either.", "r²SCAN can give a metal moments that are too large, or that the real one lacks, and can choose the wrong order."], "structure": {"cell": {"a": 10.346}, "sites": [["Sc", "24d", 0, 0.25, 0.25], ["Ti", "4a", 0, 0, 0], ["S", "8c", 0.25, 0.25, 0.25], ["S", "24e", 0.2478, 0, 0]], "relaxed_in": "r²SCAN", "before_relaxation": {"source": "a calculated one from the Alexandria database", "space_group": "Fm-3m", "cell": {"a": 10.358}, "sites": [["Sc", "24d", 0, 0.25, 0.25], ["Ti", "4a", 0, 0, 0], ["S", "8c", 0.25, 0.25, 0.25], ["S", "24e", 0.2473, 0, 0]]}}, "values": {"formation_energy_eV_per_atom": -2.105, "energy_above_hull_meV_per_atom": 22, "cohesive_energy_eV_per_atom": 5.6, "band_gap_eV": 0.0, "states_at_fermi_level_per_eV_per_atom": 0.41, "unenhanced_sommerfeld_coefficient_mJ_per_K2_per_mol_of_atoms": 0.96, "density_g_per_cm3": 3.44, "volume_Å3_per_atom": 18.46, "magnetic_order": "antiferromagnetic", "kind_of_order_is_decided_in_this_method": true, "net_moment_μB_per_formula_unit": 0.0, "dimensions_of_bonding": 3, "is_polar": false, "nearest_neighbours_Å": {"Ti–S": 2.56, "Sc–S": 2.59}, "neighbours": {"Sc": "6 S at 2.59 Å [ScS₆ octahedron]", "Ti": "6 S at 2.56 Å [TiS₆ octahedron]", "S1": "6 Sc at 2.59 Å", "S2": "1 Ti at 2.56 Å and 4 Sc at 2.59 Å"}, "shortest_distances_of_other_pairs_Å": {"Sc–Sc": 3.66, "Sc–Ti": 3.66}, "lowest_mixture_of_other_formulas": [{"formula": "Sc5S6", "space_group": "C2/m", "share_of_atoms": 0.88, "formation_energy_eV_per_atom": -2.213, "structure_is_from": "Alexandria"}, {"formula": "TiS", "space_group": "P-6m2", "share_of_atoms": 0.08, "formation_energy_eV_per_atom": -1.651, "structure_is_from": "the Materials Project"}, {"formula": "Ti2S", "space_group": "Pnnm", "share_of_atoms": 0.04, "formation_energy_eV_per_atom": -1.209, "structure_is_from": "the Materials Project"}], "energy_above_that_mixture_meV_per_atom": 22}, "notes_on_the_results": {"notes": ["Through its 6 S, Sc shares edges with 8 Sc and 2 Ti, and corners with 6 Sc (Sc–S–Sc 179 to 180°). Through its 6 S, Ti shares edges with 12 Sc.", "The relaxed crystal is itself among the listed phases, one from Alexandria."]}, "run_times": {"relaxation_and_ground_state": ["The learned potential PET-MAD, first guess at the structure, which DFT may not use (15 atoms): 10 s on 4 vCPUs (AMD EPYC).", "r²SCAN single point, 9 runs (15 atoms): from 7 s (5×5×5 k-mesh, light settings) to 15 s (4×4×4 k-mesh, spin-polarised) on 4 vCPUs (AMD EPYC), summing to 1.8 min.", "r²SCAN single point, 9 runs (spin-polarised): from 8 s (15 atoms, 7×7×7 k-mesh) to 39 s (30 atoms, 216 k-points) on 16 vCPUs (AMD EPYC), summing to 2.3 min.", "r²SCAN relaxation, 8 runs (spin-polarised): from 8 s (15 atoms, 5×5×5 k-mesh, 4 steps) to 71 s (30 atoms, 192 k-points, 3 steps) on 16 vCPUs (AMD EPYC), summing to 3.9 min.", "r²SCAN single point with band energies (30 atoms, 216 k-points, bands at 66 k-points, spin-polarised): 72 s on 16 vCPUs (AMD EPYC).", "Together these used 2.1 vCPU-hours."]}}